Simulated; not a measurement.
{"material": "amorphous Hf₀.₈Mg₀.₂O₁.₈ on monolayer MoSe₂", "family": "amorphous insulators on monolayer channels", "design": {"channel": "MoSe2", "host": "Hf", "guest": "Mg", "share": 0.2, "nitrogen": 0}, "what": "one cell of amorphous Hf₀.₈Mg₀.₂O₁.₈", "formula": "Hf28Mg7O63", "method": "Quenched from the melt with the learned potential PET-MAD, which also gave the vibrations, and relaxed with its cell in r²SCAN (our DFT code). The gap with vibrations is from one snapshot, so its difference from the gap at rest is noisy. A gap is at Γ. It passes over one filled level for every 20 anions, and up to as many empty ones that are spread over fewer than ten atoms. The optical permittivity is from r²SCAN in VASP.", "check_against_measurements": {"summary": "This method failed its check, against 20 barriers for holes by photoemission on MoS₂ and WS₂ of one or more layers. A change of insulator was 1.31 eV off (root mean square), where 0.5 was allowed and predicting no change gives 1.28. The values were 1.0 eV off, and the worst, one each of TiO₂ and ZnO, 2.5 eV. Three changes of channel on silica were 0.95 eV off, against 0.57. Six conduction edges by internal photoemission were from 0.4 eV too low to 1.4 eV too high. These figures are from before hydrogen was tethered to the anions in the melt. The channel's gap, which the barrier for electrons subtracts, is unchecked, as are the density, the permittivity and the bonds.", "properties": {}}, "caveats": ["By our own rule, a cell is partly crystallised if its cations' strongest Bragg peak is over half a perfect crystal's. Glassy ones have 0.15 to 0.4 of it, and some lie between.", "The hybrid's gaps of these glasses can miss those of real films by about 2 eV either way. Silica's is 9.9 eV against a measured 8.9 (Afanas'ev and Stesmans, 2000)."], "quench_ps": 13.8, "partly_crystallised": false, "density_g_cm3": 8.214, "optical_permittivity_zz": 3.927, "gap_ev": {"r2scan": 4.591, "hse06": 5.653, "dielectric_dependent_pbe0": 6.445, "dielectric_dependent_pbe0_with_vibrations": 6.395}, "cations": {"Hf": {"anions_around": 6.25, "median_bond_angstrom": 2.099}, "Mg": {"anions_around": 5.143, "median_bond_angstrom": 2.059}}, "largest_force_left_ev_angstrom": 0.037, "structure_from_learned_potential": {"lattice_angstrom": [[10.826, 0.0, 0.0], [0.0, 10.826, 0.0], [0.0, 0.0, 10.826]], "sites_fractional": [["O", 0.1668, 0.9807, 0.9075], ["Mg", 0.9101, 0.6358, 0.3996], ["O", 0.8077, 0.6668, 0.7046], ["O", 0.7975, 0.3322, 0.3037], ["Hf", 0.5077, 0.995, 0.6157], ["Mg", 0.418, 0.2345, 0.4758], ["O", 0.6061, 0.0932, 0.7546], ["Hf", 0.1514, 0.3741, 0.5002], ["O", 0.5836, 0.1377, 0.5066], ["O", 0.909, 0.9383, 0.6423], ["Hf", 0.4401, 0.7804, 0.3418], ["O", 0.3297, 0.681, 0.6499], ["O", 0.8202, 0.2077, 0.7522], ["O", 0.4093, 0.5834, 0.1282], ["O", 0.6308, 0.4867, 0.9859], ["Hf", 0.9495, 0.6768, 0.0723], ["Hf", 0.6704, 0.3272, 0.13], ["Hf", 0.1344, 0.8424, 0.2655], ["O", 0.5735, 0.7104, 0.9247], ["Hf", 0.2996, 0.9454, 0.0392], ["O", 0.1385, 0.7104, 0.1232], ["O", 0.637, 0.4954, 0.2278], ["Mg", 0.4716, 0.2049, 0.9243], ["Hf", 0.1469, 0.148, 0.29], ["O", 0.1079, 0.0724, 0.6983], ["O", 0.0341, 0.7706, 0.4195], ["O", 0.4807, 0.3167, 0.0706], ["O", 0.9944, 0.3057, 0.5448], ["O", 0.7186, 0.3228, 0.5171], ["Mg", 0.9547, 0.1533, 0.6344], ["O", 0.2277, 0.3904, 0.6883], ["O", 0.1101, 0.5657, 0.9135], ["Hf", 0.3849, 0.4954, 0.6628], ["O", 0.5565, 0.6008, 0.7], ["O", 0.3702, 0.9188, 0.7256], ["O", 0.9494, 0.561, 0.2265], ["O", 0.2531, 0.4263, 0.0343], ["O", 0.8624, 0.5581, 0.921], ["O", 0.4118, 0.0423, 0.942], ["Mg", 0.8669, 0.4263, 0.5859], ["Hf", 0.9824, 0.6241, 0.7788], ["Hf", 0.1601, 0.3764, 0.866], ["Hf", 0.7435, 0.071, 0.8823], ["O", 0.9208, 0.0245, 0.9007], ["O", 0.5915, 0.8341, 0.6802], ["O", 0.9723, 0.7712, 0.9031], ["Mg", 0.0427, 0.1005, 0.0196], ["O", 0.4956, 0.3415, 0.7965], ["Hf", 0.5914, 0.6334, 0.1069], ["Hf", 0.0249, 0.9173, 0.7857], ["O", 0.0834, 0.9929, 0.3766], ["O", 0.8498, 0.3691, 0.0698], ["O", 0.4865, 0.9046, 0.4549], ["O", 0.1453, 0.9974, 0.1462], ["O", 0.7903, 0.7858, 0.4472], ["O", 0.5014, 0.3856, 0.5627], ["O", 0.9851, 0.4343, 0.7591], ["Hf", 0.9133, 0.9303, 0.4555], ["Hf", 0.8613, 0.3511, 0.8808], ["O", 0.7056, 0.9697, 0.0289], ["O", 0.7331, 0.4229, 0.7494], ["O", 0.7666, 0.7055, 0.0954], ["Hf", 0.262, 0.6223, 0.0137], ["O", 0.0053, 0.1945, 0.1807], ["O", 0.2603, 0.7493, 0.3865], ["O", 0.0319, 0.5493, 0.5281], ["O", 0.2961, 0.1817, 0.1892], ["Hf", 0.6275, 0.2757, 0.6788], ["Mg", 0.4584, 0.4424, 0.9422], ["O", 0.2808, 0.2346, 0.8764], ["O", 0.639, 0.1782, 0.225], ["O", 0.9404, 0.8322, 0.186], ["O", 0.5411, 0.6367, 0.4382], ["O", 0.0893, 0.7538, 0.6903], ["Hf", 0.6127, 0.4568, 0.4131], ["O", 0.333, 0.8676, 0.208], ["Hf", 0.4395, 0.7519, 0.7858], ["O", 0.8775, 0.111, 0.4801], ["Hf", 0.1726, 0.6767, 0.5337], ["O", 0.7779, 0.9886, 0.3214], ["O", 0.3852, 0.1378, 0.6345], ["O", 0.1338, 0.3644, 0.2985], ["O", 0.4599, 0.3572, 0.3336], ["O", 0.2781, 0.5177, 0.4994], ["Hf", 0.9541, 0.3722, 0.222], ["Hf", 0.7501, 0.8802, 0.1757], ["Hf", 0.7287, 0.167, 0.3874], ["Hf", 0.3435, 0.3533, 0.1909], ["O", 0.6974, 0.2307, 0.9585], ["Hf", 0.2745, 0.0818, 0.7732], ["O", 0.3626, 0.5626, 0.8512], ["O", 0.765, 0.5499, 0.4841], ["O", 0.2385, 0.2177, 0.4459], ["O", 0.0263, 0.2662, 0.9257], ["Hf", 0.6764, 0.7061, 0.5635], ["O", 0.5823, 0.7918, 0.2156], ["Hf", 0.6909, 0.5898, 0.8364], ["O", 0.3295, 0.7848, 0.946]]}, "structure_after_r2scan": {"lattice_angstrom": [[10.79, 0.139, -0.163], [0.139, 11.043, -0.212], [-0.163, -0.212, 10.486]], "sites_fractional": [["O", 0.1663, 0.9885, 0.9119], ["Mg", 0.9071, 0.6394, 0.4136], ["O", 0.8086, 0.665, 0.7048], ["O", 0.7712, 0.3362, 0.3036], ["Hf", 0.5126, 0.9875, 0.6145], ["Mg", 0.4165, 0.2294, 0.4759], ["O", 0.5955, 0.0999, 0.7581], ["Hf", 0.1541, 0.3913, 0.4888], ["O", 0.587, 0.1307, 0.5052], ["O", 0.8952, 0.946, 0.6561], ["Hf", 0.4375, 0.7654, 0.3265], ["O", 0.3333, 0.6822, 0.6549], ["O", 0.8145, 0.207, 0.7508], ["O", 0.4102, 0.6351, 0.1557], ["O", 0.628, 0.4882, 0.9797], ["Hf", 0.9524, 0.669, 0.0758], ["Hf", 0.6665, 0.3183, 0.1293], ["Hf", 0.1322, 0.8431, 0.269], ["O", 0.5797, 0.7125, 0.9311], ["Hf", 0.2998, 0.9659, 0.0519], ["O", 0.139, 0.7036, 0.1288], ["O", 0.6181, 0.489, 0.2211], ["Mg", 0.473, 0.1989, 0.9056], ["Hf", 0.1384, 0.1364, 0.2969], ["O", 0.1042, 0.0574, 0.6925], ["O", 0.0347, 0.7728, 0.4259], ["O", 0.4795, 0.3045, 0.0629], ["O", 0.9765, 0.3647, 0.444], ["O", 0.7208, 0.3172, 0.5204], ["Mg", 0.9431, 0.1277, 0.6552], ["O", 0.2304, 0.4009, 0.6805], ["O", 0.1212, 0.5657, 0.9014], ["Hf", 0.3915, 0.5001, 0.6617], ["O", 0.5594, 0.6071, 0.6938], ["O", 0.3719, 0.9149, 0.7163], ["O", 0.9521, 0.56, 0.2372], ["O", 0.2766, 0.4372, 0.0288], ["O", 0.874, 0.5507, 0.92], ["O", 0.4075, 0.0441, 0.9374], ["Mg", 0.8596, 0.425, 0.5815], ["Hf", 0.9868, 0.6198, 0.7649], ["Hf", 0.1614, 0.3777, 0.8602], ["Hf", 0.7424, 0.0657, 0.8813], ["O", 0.9223, 0.0343, 0.9082], ["O", 0.6004, 0.8396, 0.7031], ["O", 0.9689, 0.7677, 0.9066], ["Mg", 0.0406, 0.1134, 0.0253], ["O", 0.4902, 0.3426, 0.7875], ["Hf", 0.5962, 0.6328, 0.1093], ["Hf", 0.0239, 0.9108, 0.8006], ["O", 0.0842, 0.9906, 0.3885], ["O", 0.8459, 0.3699, 0.0801], ["O", 0.5251, 0.8603, 0.4684], ["O", 0.1293, 0.9933, 0.1502], ["O", 0.7935, 0.7845, 0.4568], ["O", 0.5012, 0.3846, 0.5563], ["O", 0.9835, 0.4182, 0.7459], ["Hf", 0.9126, 0.9287, 0.4624], ["Hf", 0.8609, 0.3515, 0.8874], ["O", 0.7061, 0.9614, 0.0199], ["O", 0.7311, 0.4226, 0.7506], ["O", 0.7696, 0.6988, 0.1015], ["Hf", 0.2713, 0.6328, 0.0141], ["O", 0.9952, 0.1966, 0.1972], ["O", 0.2637, 0.7584, 0.3935], ["O", 0.0353, 0.5682, 0.5635], ["O", 0.2845, 0.1575, 0.1743], ["Hf", 0.6301, 0.2745, 0.6787], ["Mg", 0.457, 0.4347, 0.9428], ["O", 0.2789, 0.2342, 0.8607], ["O", 0.6511, 0.1618, 0.2116], ["O", 0.94, 0.8287, 0.1915], ["O", 0.5334, 0.6244, 0.4282], ["O", 0.0948, 0.7619, 0.7008], ["Hf", 0.6146, 0.4504, 0.4083], ["O", 0.3288, 0.8844, 0.2214], ["Hf", 0.4447, 0.7597, 0.7951], ["O", 0.8918, 0.1184, 0.4807], ["Hf", 0.1779, 0.6875, 0.5398], ["O", 0.7774, 0.9829, 0.3307], ["O", 0.378, 0.1208, 0.6194], ["O", 0.1559, 0.371, 0.2746], ["O", 0.457, 0.3355, 0.3244], ["O", 0.2745, 0.5249, 0.4877], ["Hf", 0.9505, 0.3765, 0.248], ["Hf", 0.7494, 0.8776, 0.174], ["Hf", 0.7313, 0.1646, 0.3855], ["Hf", 0.3322, 0.3292, 0.1851], ["O", 0.7021, 0.228, 0.9549], ["Hf", 0.2726, 0.0726, 0.7657], ["O", 0.3789, 0.5719, 0.8563], ["O", 0.7588, 0.5506, 0.4827], ["O", 0.2301, 0.2267, 0.4481], ["O", 0.0326, 0.2752, 0.9341], ["Hf", 0.659, 0.7164, 0.5542], ["O", 0.5883, 0.7981, 0.2164], ["Hf", 0.6959, 0.5921, 0.8344], ["O", 0.3282, 0.7964, 0.9533]]}, "run_times": ["r²SCAN and HSE06 on the channel in our DFT code, 2 runs (3 to 12 atoms): 10 to 58 s each on 16 vCPUs (AMD EPYC).", "melt, quench and vibrations of the glass with PET-MAD, 6 runs (98 atoms): 1,162 to 2,651 s each on 4 vCPUs (AMD EPYC, Intel Xeon).", "r²SCAN relaxation of the glass in our DFT code, 6 runs (98 atoms): 187 to 298 s each on 16 vCPUs (AMD EPYC).", "levels of the glass in our DFT code, once with HSE06 and twice with dielectric-dependent PBE0, 6 runs (98 atoms): 358 to 426 s each on 16 vCPUs (AMD EPYC).", "melt and quench of the film with PET-MAD, 16 runs (138 atoms): 1,072 to 2,748 s each on 4 vCPUs (AMD EPYC, Intel Xeon).", "relaxation of the sheet on the film with PET-MAD and D3, 16 runs (174 atoms): 331 to 861 s each on 4 vCPUs (AMD EPYC, Intel Xeon).", "r²SCAN+rVV10 relaxation of the stack in our DFT code, 16 runs (174 atoms): 94 to 286 s each on 16 vCPUs (AMD EPYC, Intel Xeon)."]}